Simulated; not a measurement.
{"formula": "FePd0.75Ni0.25", "space_group": "P4/mmm", "property": "random alloy", "of": {"alloy": "FePd1-xNix", "x": 0.25}, "method": {"name": "r²SCAN on a special quasirandom cell of 64 atoms, at 0 K and without the entropy of mixing", "program": "The DFT code, and icet 4.0 for the arrangement", "known_error": "We have no test on such alloys, and in our tests on six alloys of two metals, the mixing energy missed the measured or fitted one by 17 meV per atom on average, and by 48 in Cu–Au."}, "notes": ["The cell's spins were started in the ferromagnetic order that was found for FePd, but any on Ni as they lie in FeNi. No other start was tried, so a lower state may exist, and a real alloy's spins may be disordered. The mixing energy is taken from each end member's own lowest state, which for FeNi is ferromagnetic.", "In our tests on metals, r²SCAN made strong magnets' moments 14% too large on average, and gave moments to many that have no magnetic order, which can also shift a mixing energy.", "The distances are means over each shared site's 12 nearest atoms.", "Our list of phases has no other structure of this formula, so none was compared.", "r²SCAN puts the magnetic metals Cr, Fe and Co too low in energy beside many of their compounds, so one that has been made can seem unstable, most of all where that element is among its competing phases. In our tests, the formation energies of CoSb, Co₂P, Zr₂Co, HfCo₂, FeGe, FeSi and Cr₃Si lay about 0.1 to 0.2 eV per atom above measured ones, but those of Pt's alloys with Cr or Fe (CrPt₃, FePt, FePt₃ and Fe₃Pt) lay about as far below."], "values": {"mixing_energy_meV_per_atom": 17.0, "interaction_parameter_eV_per_shared_site": 0.181, "formation_energy_eV_per_atom": -0.097, "net_spin_moment_μB_per_atom": 1.76, "mean_sizes_of_spin_moments_in_atomic_spheres_μB": {"Fe": 3.18, "Ni": 0.86, "Pd": 0.36}, "density_g_per_cm3": 9.52, "volume_Å3_per_atom": 13.11, "volume_above_vegards_law_percent": 0.6, "mean_nearest_neighbour_distances_Å": {"Fe–Pd": 2.66, "Fe–Ni": 2.6, "Pd–Pd": 2.69, "Pd–Ni": 2.63, "Ni–Ni": 2.58}}, "structure": {"cell": {"a": 2.66, "c": 3.706}, "sites": [["Fe", "1a", 0, 0, 0], [{"Pd": 0.75, "Ni": 0.25}, "1d", 0.5, 0.5, 0.5]], "relaxed_in": "r²SCAN", "starting_structure": "one between the relaxed FePd and FeNi, both begun in the structure of FePd, which is a calculated one from the Materials Project"}, "ground_state": {"method": "r²SCAN", "program": "dft", "energy_above_hull_meV_per_atom": 24}, "notes_on_the_results": {"notes": ["Among measured and predicted phases the hull is of FePd2 (I4/mmm), Fe8Ni (I4/mmm) and FeNi (P4/mmm), and lies 7 meV per atom below the end members in this structure, from which the mixing energy is taken.", "The mixing energy takes the end members on the cell's own k-points, and would be 17.2 meV per atom with them on their usual meshes. In our tests on small cells of metals, the k-points left errors of up to 4 meV per atom in the mixing energy.", "The structure is the supercell's average, in FePd's symmetry, and the atoms lie up to 0.16 Å from its sites. A learned potential took the relaxation's first steps, and DFT finished it.", "The formation energy is relative to ferromagnetic bcc Fe, ferromagnetic fcc Ni and fcc Pd (ferromagnetic in r²SCAN, unlike the real metal; the moments lower it by about 10 meV per atom)."]}, "run_times": {"this_property": ["r²SCAN single point, 33 runs: from 2 s (2 atoms, 2,592 k-points, light settings) to 1.9 min (8 atoms, 968 k-points, spin-polarised) on 4 vCPUs, summing to 9.5 min.", "r²SCAN single point, 5 runs (spin-polarised): from 16 s (8 atoms, 896 k-points, light settings) to 65 s (2 atoms, 3,840 k-points) on 16 vCPUs (AMD EPYC), summing to 3.1 min.", "r²SCAN single point (64 atoms, 120 k-points, spin-polarised): 81 min on 32 vCPUs (AMD EPYC).", "r²SCAN relaxation, 6 runs (spin-polarised): from 14 s (4 atoms, 686 k-points, 2 steps) to 1.7 min (4 atoms, 784 k-points, 7 steps) on 4 vCPUs, summing to 5.0 min.", "r²SCAN relaxation, 8 runs (spin-polarised): from 14 s (2 atoms, 7,514 k-points, 4 steps) to 3.0 h (64 atoms, 48 k-points, 6 steps) on 16 vCPUs, summing to 3.1 h.", "r²SCAN single point with band energies, 2 runs (2 atoms, spin-polarised): 30 s (7,514 k-points, bands at 603 k-points) and 81 s (8,788 k-points, bands at 748 k-points) on 4 vCPUs (AMD EPYC).", "The learned potential PET-OMat, first guess at the structure, which DFT may not use (2 atoms): 7 s on 4 vCPUs (Intel Xeon).", "r²SCAN relaxation, with its SCF unconverged (4 atoms, 864 k-points, spin-polarised, 3 steps): 3.1 min on 4 vCPUs (AMD EPYC).", "r²SCAN relaxation, unconverged (4 atoms, 864 k-points, spin-polarised, 40 steps): 14 min on 16 vCPUs (AMD EPYC).", "The learned potential PET-OMat, relaxations of the shaken end members, with the choice of their supercell (64 atoms): 23 s on 4 vCPUs (AMD EPYC).", "icet and the learned potential PET-OMat, search for a special quasirandom structure, and its relaxation to start DFT from (64 atoms): 26 s on 4 vCPUs (AMD EPYC).", "Together these used 99 vCPU-hours.", "Its runs, timed or not, include those on its pure end members."]}}